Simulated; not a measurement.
{"formula": "Hf4Fe2Ga5", "space_group": "P2/m", "property": "Bader charges", "method": {"name": "r²SCAN, with Bader's analysis of the density", "program": "our DFT code", "known_error": "In our tests on over 100 crystals, our DFT code's and VASP's mean charges of an element differed by 0.01 e in the median, and by about 0.3 e at most, in perchlorates, where our DFT code's match a calculation with all the electrons."}, "notes": ["Sites are numbered by element in the order of the structure's list, and are given only where an element's atoms differ by 0.05 e or more.", "A Bader charge is not an oxidation state: in a salt it's usually smaller, and in an alloy it also counts how the atoms share the space.", "Our own script averages the atoms' charges, and gives any maximum of the density on a bond between two like atoms of a non-metal or metalloid to those atoms.", "Electrons between the atoms, as in an electride, count as an atom's unless the density has a maximum there.", "The values leave out spin–orbit coupling.", "The remaining notes are on the crystal's structure and ground state.", "r²SCAN puts the magnetic metals Cr, Fe and Co too low in energy beside many of their compounds, so one that has been made can seem unstable, most of all where that element is among its competing phases.", "r²SCAN can give a metal moments that are too large, or that the real one lacks, and can choose the wrong order."], "caution": "The crystal's structure or ground state is in some doubt; see the notes after the results.", "values": {"mean_charges_e": {"Hf": 1.37, "Fe": -1.14, "Ga": -0.64}, "charges_of_unlike_sites_e": {"Hf1": 1.4, "Hf2": 1.34, "Ga1": -0.58, "Ga2": -0.67, "Ga3": -0.63}, "mean_basin_volumes_Å3": {"Hf": 14.8, "Fe": 15.5, "Ga": 19.5}}, "structure": {"cell": {"a": 6.777, "b": 3.237, "c": 8.58, "beta": 94.76}, "sites": [["Hf", "2m", 0.2658, 0, 0.5565], ["Hf", "2m", 0.328, 0, 0.138], ["Fe", "2n", 0.4314, 0.5, 0.3618], ["Ga", "1b", 0, 0.5, 0], ["Ga", "2n", 0.0523, 0.5, 0.3133], ["Ga", "2n", 0.3242, 0.5, 0.8478]], "relaxed_in": "r²SCAN", "starting_structure": "a calculated one from the Alexandria database"}, "ground_state": {"method": "r²SCAN", "program": "our DFT code", "energy_above_hull_meV_per_atom": 133, "magnetic_order": "ferromagnetic", "kind_of_order_is_decided_in_this_method": false}, "notes_on_the_results": {"notes": ["The remaining notes are on the crystal's structure and ground state.", "The magnetic order is undecided, since the lowest states are too close to rank with confidence."]}, "run_times": {"this_property": ["Our DFT code, r²SCAN single point with Bader charges (11 atoms, 480 k-points, spin-polarised): 48 s on 16 vCPUs (AMD EPYC)."]}}